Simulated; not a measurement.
{"material": "amorphous SiO₂/largely crystalline HfO₂ with an oxide layer of 75% Ge and 25% Mg", "family": "dipole layers between amorphous silica and largely crystalline hafnia", "design": {"dopant": "Mg", "codopant": "Ge", "share": 75}, "added_cations_1e14_per_cm2": {"Ge": 5.44, "Mg": 1.81}, "method": "Learned potentials made this structure. NEP89 quenched the two films, and PET-MAD relaxed them, and then, with every mass set to 25 u, melted the middle of the stack at 5000 K, held it at 3200 K for 4.5 ps, cooled it to 1400 K in 9 ps and then to 100 K, and relaxed it. r²SCAN at 500 eV (PAW, Γ point, dipole correction) then relaxed it for up to 12 steps, towards 0.12 eV/Å. Atoms tagged 0 stayed where the potentials put them, and those tagged 2 moved as one body. The undoped stacks' and crystalline oxides' values were calculated beforehand in the DFT code, with the same PAW files. A threshold shift is the vacuum step of a blank, which is the same stack with a layer of HfO₂, less this stack's.", "check_against_measurements": "This method missed its check: for six elements, differences between mean shifts were 0.32 V off, where 0.25 was allowed and predicting no change gives 0.44. That supports a large change's direction, and not its size. The other quantities are unchecked. No measured shift was compared for Ge.", "limits": "There is no silicon channel, gate metal or fixed charge, and the layer was put at the interface by hand. The potentials have no explicit long-range electrostatics. PET-MAD's energies favour large dipoles more than r²SCAN's do, so it probably exaggerates differences between layers. The slab's free faces can set its gap. The melt's height is fixed by an assumed volume for each oxide, which the added thickness mostly repeats.", "note": "This is one small glass. Its step scatters from glass to glass by 0.6 to 1.2 V, depending on the layer, so only the mean of many is a prediction. A state's shares are as the DFT code divides it among the atoms, and another division would give other shares.", "zero_of_the_shifts": "The blank only adds HfO₂ to HfO₂, which should shift nothing, yet its vacuum step lies 0.26 ± 0.05 V from that of the stack with no layer, for an unknown cause. So the zero of these shifts is unsure by about that much, and those from the blank were mostly more negative than the measured ones. This layer's mean shift is negative from the blank and positive from the stack with no layer, so the calculation doesn't show which way it moves a threshold.", "threshold_shift_of_all_cells_V": {"mean": -0.193, "standard_error": 0.07, "cells": 127, "mean_from_the_stack_with_no_layer": 0.063}, "r2SCAN": {"vacuum_step_hafnia_less_silica_eV": -0.899, "slab_gap_eV": 3.931, "highest_filled_state_shares": {"Si": 0.0, "O": 0.94, "Hf": 0.05, "Ge": 0.0, "Mg": 0.0}, "lowest_empty_state_shares": {"Si": 0.04, "O": 0.56, "Hf": 0.21, "Ge": 0.19, "Mg": 0.01}, "threshold_shift_V": -0.885, "largest_force_left_eV_per_angstrom": 0.088, "dopants": {"Ge": {"effective_coordination_number": 3.97, "oxygen_bond_angstrom": 1.751, "share_of_its_oxygens_on_Si": 0.46, "share_of_its_oxygens_on_Hf": 0.5}, "Mg": {"effective_coordination_number": 4.85, "oxygen_bond_angstrom": 2.059, "share_of_its_oxygens_on_Si": 0.55, "share_of_its_oxygens_on_Hf": 0.45}}, "Si_O_Si_bridges": 39, "oxygens_on_one_Si": 18, "O_O_bonds": 0}, "structure_from_the_learned_potentials": {"cell_angstrom": [10.5, 10.5, 29.0], "elements": "Si Si Si O O Si O Si O O O O O Si O Si O Si O O O Si O O Si O O O O O Si Si Si O Si Si O Si O O O O Si O Si O O O O O Si Si O O O Si Si O O O Si O O Si O O O O O O O O O O Hf O Hf Hf Hf O O Hf O O O O O O Hf Hf O Hf Hf O O Hf Hf O O Hf Hf Hf O O O Hf O Hf O Hf Hf O O O O O Hf O O Hf O O O O O O O O O O Hf O O O O O Hf O O Hf O O O Hf O O O Ge O O O O Mg Mg Ge Ge O Ge O O Ge O O O O Ge", "tags": "0111111110000101010111011111001000110011111001111100000000010000100101112111222211211221122121221212212121112212111211221111212112112221212222211111111111111111111111", "positions_angstrom": [[6.223, 4.49, 6.739], [5.84, 4.561, 9.66], [9.009, 2.245, 11.278], [10.36, 10.284, 14.052], [2.422, 10.053, 14.021], [0.208, 5.785, 11.187], [0.7, 5.023, 9.819], [5.226, 2.753, 15.24], [6.348, 5.293, 12.739], [4.187, 0.811, 6.088], [7.568, 8.087, 6.19], [6.368, 3.982, 8.267], [7.666, 4.291, 5.991], [3.922, 7.933, 11.681], [9.73, 7.758, 7.671], [5.41, 10.492, 11.703], [4.166, 2.169, 8.283], [10.34, 1.443, 13.931], [9.373, 4.705, 7.926], [10.176, 1.729, 12.309], [6.764, 2.473, 15.723], [1.092, 9.359, 13.438], [4.89, 8.663, 6.544], [4.266, 9.424, 12.234], [8.126, 6.202, 15.479], [4.744, 5.752, 9.306], [6.993, 5.677, 10.107], [6.582, 9.76, 10.874], [3.679, 10.112, 8.382], [10.27, 10.38, 7.399], [7.379, 10.472, 9.638], [9.988, 9.17, 8.413], [6.169, 7.696, 6.999], [6.127, 0.39, 8.564], [5.901, 6.853, 9.767], [5.177, 4.166, 12.485], [9.416, 6.224, 5.642], [9.2, 7.764, 6.137], [9.628, 3.135, 10.109], [1.136, 5.355, 12.423], [2.967, 8.585, 17.975], [9.261, 7.33, 15.519], [1.317, 8.518, 10.53], [8.571, 9.499, 9.09], [10.389, 3.931, 8.938], [5.347, 7.479, 11.125], [8.123, 1.18, 10.431], [7.989, 3.124, 12.2], [2.844, 7.969, 10.49], [0.263, 7.344, 10.812], [9.216, 4.729, 6.295], [3.746, 9.859, 6.762], [6.428, 7.874, 8.623], [5.076, 3.48, 6.134], [2.205, 9.547, 6.221], [0.645, 10.102, 6.066], [0.906, 2.618, 6.396], [0.977, 9.071, 9.033], [0.717, 1.18, 5.594], [5.413, 3.642, 10.926], [3.995, 2.358, 6.662], [5.842, 6.102, 6.701], [2.51, 2.918, 6.27], [4.596, 0.791, 9.045], [4.563, 0.915, 10.648], [0.59, 2.769, 8.016], [10.373, 3.712, 5.72], [1.155, 9.524, 11.796], [10.183, 8.895, 5.371], [7.646, 10.111, 15.891], [5.751, 0.541, 13.148], [3.376, 7.26, 13.017], [9.732, 4.623, 21.807], [0.837, 7.844, 13.897], [0.867, 4.758, 18.379], [2.654, 5.789, 17.995], [0.984, 0.488, 22.1], [6.232, 8.397, 23.197], [2.728, 3.15, 23.199], [6.232, 9.871, 21.808], [4.542, 8.556, 19.905], [9.774, 1.864, 19.276], [6.232, 1.898, 21.615], [0.922, 0.644, 19.897], [7.877, 8.467, 19.876], [4.48, 1.854, 23.572], [0.982, 1.859, 23.572], [4.545, 0.733, 19.991], [6.141, 2.044, 19.541], [9.732, 3.152, 23.2], [2.734, 9.873, 21.814], [9.695, 7.758, 19.41], [6.229, 3.149, 23.199], [8.049, 5.191, 16.79], [0.982, 7.107, 23.573], [9.735, 8.401, 23.201], [4.497, 9.9, 18.405], [2.732, 1.901, 21.614], [8.449, 2.054, 17.581], [4.482, 0.487, 22.099], [4.48, 5.735, 22.093], [1.232, 9.817, 18.12], [6.235, 7.147, 21.61], [4.263, 3.181, 19.372], [7.978, 1.854, 23.571], [4.303, 10.237, 14.36], [5.511, 6.38, 17.619], [2.617, 2.017, 19.433], [7.983, 7.104, 23.566], [0.981, 5.74, 22.097], [6.224, 7.46, 19.54], [0.978, 4.301, 23.626], [4.504, 5.945, 19.926], [2.356, 3.238, 17.506], [5.309, 3.095, 13.663], [4.481, 4.295, 23.621], [0.778, 7.077, 15.798], [7.961, 1.184, 19.979], [9.738, 1.903, 21.616], [2.733, 8.399, 23.199], [4.38, 1.38, 15.43], [4.696, 3.969, 16.159], [0.944, 8.942, 16.292], [6.449, 3.873, 18.629], [7.98, 4.296, 23.622], [7.902, 6.028, 19.662], [9.734, 9.873, 21.813], [9.714, 9.342, 18.129], [1.243, 2.052, 14.665], [6.231, 4.62, 21.807], [2.782, 7.234, 19.523], [0.427, 1.27, 17.418], [4.484, 7.102, 23.566], [2.731, 7.15, 21.613], [9.743, 7.153, 21.613], [0.986, 3.152, 19.657], [7.981, 5.735, 22.095], [1.058, 5.948, 20.023], [2.729, 4.623, 21.811], [7.982, 0.485, 22.1], [4.484, 9.544, 23.624], [7.981, 9.545, 23.625], [0.984, 9.549, 23.629], [4.353, 4.662, 17.983], [3.677, 4.699, 12.602], [9.157, 1.97, 14.793], [2.156, 5.764, 15.055], [7.314, 1.061, 16.676], [5.948, 0.91, 17.864], [6.143, 8.738, 17.799], [9.18, 5.603, 11.694], [1.088, 8.493, 19.692], [9.443, 9.449, 16.041], [8.685, 3.403, 15.879], [7.94, 4.733, 18.498], [1.118, 2.537, 16.362], [10.426, 6.542, 17.76], [8.017, 4.796, 12.657], [6.738, 6.975, 15.23], [2.902, 0.606, 18.012], [2.529, 5.762, 13.372], [9.379, 3.931, 18.995], [8.464, 5.017, 14.386], [4.616, 8.725, 15.603], [0.078, 3.964, 16.52], [5.72, 7.7, 16.437]]}, "structure_after_r2SCAN": {"cell_angstrom": [10.5, 10.5, 29.0], "elements": "Si Si Si O O Si O Si O O O O O Si O Si O Si O O O Si O O Si O O O O O Si Si Si O Si Si O Si O O O O Si O Si O O O O O Si Si O O O Si Si O O O Si O O Si O O O O O O O O O O Hf O Hf Hf Hf O O Hf O O O O O O Hf Hf O Hf Hf O O Hf Hf O O Hf Hf Hf O O O Hf O Hf O Hf Hf O O O O O Hf O O Hf O O O O O O O O O O Hf O O O O O Hf O O Hf O O O Hf O O O Ge O O O O Mg Mg Ge Ge O Ge O O Ge O O O O Ge", "tags": "0111111110000101010111011111001000110011111001111100000000010000100101112111222211211221122121221212212121112212111211221111212112112221212222211111111111111111111111", "positions_angstrom": [[6.223, 4.49, 6.739], [5.801, 4.566, 9.633], [8.956, 2.247, 11.23], [10.266, 10.246, 13.974], [2.34, 10.014, 13.984], [0.163, 5.786, 11.148], [0.71, 5.015, 9.806], [5.11, 2.76, 15.139], [6.253, 5.272, 12.671], [4.187, 0.811, 6.088], [7.568, 8.087, 6.19], [6.368, 3.982, 8.267], [7.666, 4.291, 5.991], [3.895, 7.929, 11.676], [9.73, 7.758, 7.671], [5.408, 10.486, 11.697], [4.166, 2.169, 8.283], [10.242, 1.402, 13.856], [9.373, 4.705, 7.926], [10.1, 1.693, 12.244], [6.657, 2.471, 15.576], [1.012, 9.334, 13.386], [4.89, 8.663, 6.544], [4.234, 9.43, 12.202], [8.02, 6.197, 15.352], [4.721, 5.767, 9.274], [6.954, 5.673, 10.1], [6.583, 9.756, 10.871], [3.679, 10.112, 8.382], [10.27, 10.38, 7.399], [7.368, 10.463, 9.625], [9.988, 9.17, 8.413], [6.169, 7.696, 6.999], [6.127, 0.39, 8.564], [5.876, 6.857, 9.758], [5.08, 4.158, 12.399], [9.416, 6.224, 5.642], [9.2, 7.764, 6.137], [9.61, 3.142, 10.09], [1.05, 5.353, 12.408], [2.858, 8.556, 17.824], [9.153, 7.322, 15.396], [1.292, 8.506, 10.519], [8.571, 9.499, 9.09], [10.389, 3.931, 8.938], [5.321, 7.492, 11.106], [8.076, 1.204, 10.373], [7.926, 3.134, 12.124], [2.811, 7.944, 10.493], [0.226, 7.339, 10.768], [9.216, 4.729, 6.295], [3.746, 9.859, 6.762], [6.428, 7.874, 8.623], [5.076, 3.48, 6.134], [2.205, 9.547, 6.221], [0.645, 10.102, 6.066], [0.906, 2.618, 6.396], [0.977, 9.071, 9.033], [0.717, 1.18, 5.594], [5.35, 3.62, 10.855], [3.995, 2.358, 6.662], [5.842, 6.102, 6.701], [2.51, 2.918, 6.27], [4.596, 0.791, 9.045], [4.564, 0.911, 10.643], [0.59, 2.769, 8.016], [10.373, 3.712, 5.72], [1.105, 9.528, 11.754], [10.183, 8.895, 5.371], [7.53, 10.086, 15.757], [5.732, 0.524, 13.146], [3.36, 7.248, 13.011], [9.618, 4.615, 21.655], [0.76, 7.805, 13.79], [0.762, 4.729, 18.246], [2.544, 5.769, 17.868], [0.869, 0.48, 21.948], [6.118, 8.388, 23.045], [2.614, 3.142, 23.048], [6.118, 9.862, 21.656], [4.435, 8.546, 19.752], [9.654, 1.845, 19.133], [6.117, 1.89, 21.463], [0.812, 0.632, 19.751], [7.786, 8.454, 19.755], [4.366, 1.845, 23.42], [0.868, 1.85, 23.421], [4.442, 0.716, 19.832], [6.033, 2.022, 19.383], [9.617, 3.144, 23.048], [2.619, 9.865, 21.662], [9.596, 7.732, 19.287], [6.114, 3.14, 23.047], [7.934, 5.181, 16.652], [0.868, 7.098, 23.421], [9.621, 8.393, 23.05], [4.39, 9.881, 18.244], [2.618, 1.892, 21.462], [8.323, 2.056, 17.451], [4.367, 0.478, 21.947], [4.365, 5.726, 21.941], [1.119, 9.793, 17.991], [6.121, 7.138, 21.458], [4.155, 3.159, 19.219], [7.863, 1.845, 23.419], [4.216, 10.252, 14.301], [5.43, 6.378, 17.495], [2.51, 1.994, 19.285], [7.868, 7.095, 23.414], [0.867, 5.731, 21.945], [6.133, 7.465, 19.409], [0.864, 4.292, 23.474], [4.393, 5.93, 19.779], [2.251, 3.208, 17.366], [5.154, 3.066, 13.552], [4.366, 4.286, 23.469], [0.676, 7.042, 15.697], [7.844, 1.152, 19.835], [9.624, 1.894, 21.464], [2.618, 8.39, 23.048], [4.242, 1.403, 15.35], [4.613, 3.999, 16.033], [0.816, 8.9, 16.177], [6.346, 3.869, 18.515], [7.866, 4.288, 23.47], [7.807, 6.019, 19.517], [9.62, 9.865, 21.661], [9.603, 9.326, 18.014], [1.144, 2.019, 14.554], [6.117, 4.612, 21.656], [2.676, 7.227, 19.377], [0.306, 1.249, 17.287], [4.369, 7.093, 23.414], [2.616, 7.142, 21.461], [9.628, 7.144, 21.462], [0.883, 3.137, 19.519], [7.866, 5.727, 21.943], [0.93, 5.946, 19.871], [2.614, 4.614, 21.659], [7.867, 0.476, 21.948], [4.37, 9.535, 23.472], [7.866, 9.537, 23.473], [0.87, 9.54, 23.478], [4.256, 4.666, 17.87], [3.586, 4.722, 12.448], [9.052, 1.92, 14.714], [2.09, 5.741, 14.987], [7.214, 1.055, 16.524], [5.83, 0.905, 17.695], [6.084, 8.744, 17.689], [9.118, 5.606, 11.594], [0.991, 8.48, 19.558], [9.312, 9.399, 15.924], [8.579, 3.403, 15.74], [7.838, 4.723, 18.358], [1.01, 2.514, 16.244], [10.298, 6.506, 17.622], [7.931, 4.812, 12.542], [6.629, 6.971, 15.097], [2.788, 0.58, 17.871], [2.475, 5.756, 13.312], [9.271, 3.912, 18.857], [8.384, 5.024, 14.262], [4.534, 8.769, 15.557], [-0.03, 3.946, 16.376], [5.653, 7.706, 16.333]]}, "run_times": ["melt and quench of 2 cells with the learned potential PET-MAD, 64 runs (166 atoms): 1,960 to 6,501 s each on 4 vCPUs (AMD EPYC, Intel Xeon).", "r²SCAN relaxation, 128 runs (166 atoms): 92 to 930 s each on 16 vCPUs (AMD EPYC, Intel Xeon).", "HSE06 single point, 4 runs (166 atoms): 463 to 975 s each on 16 vCPUs (AMD EPYC, Intel Xeon)."]}